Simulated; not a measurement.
{"film": "Ru", "face": "Ru(10-15)", "precursor": "Ru(cymene)(chd)", "co_reactants": ["CH3OH"], "abbreviations": {"cymene": "p-cymene, C10H14", "chd": "1,3-cyclohexadiene, C6H8", "C6H6": "benzene, C6H6"}, "about": "A calculated cycle of thermal atomic layer deposition (ALD), in growth on one face of the film itself, so it says nothing of nucleation on another material. Its values are calculated, and use a measurement only where they say so. The precursor and the process may never have been tried, and volatility wasn't calculated. * marks an adsorbed species, (g) a gas and (s) a solid. Formulas show which atoms are joined, and no multiple bonds.", "caveat": "In rev-vdW-DF2's tests of this slab with Cl, CO and an adatom, a finer k-mesh than the energies' moved an energy of adsorption by up to 0.01 eV (0.6%), a wider cell (where the site was the same) by 0.01 eV (0.6%), and more held layers by 0.13 eV (7.0%), where the percentages are of those energies' mean size.", "series": ["Thermal ALD on Ru(10-15) with CH3OH, in which the metal's precursor changes", "Thermal ALD on Ru(10-15) from Ru(cymene)(chd), in which the co-reactant changes", "Thermal ALD from Ru(cymene)(chd) and CH3OH, in which the film or its face changes"], "conditions": "Ru(cymene)(chd) at 10 Pa for 2 s, then CH3OH at 100 Pa for 10 s, each followed by 5 s in vacuum.", "method": {"slab": "The slab was cut from the crystal at rev-vdW-DF2's lattice (a = 2.711, c = 4.276 Å), and is 7.2 Å thick, with its lowest 50% of atoms held. It has narrow (0001) terraces, between steps of both close-packed sorts.", "dft": "Plane-wave PAW DFT in our DFT code. Each adsorbed fragment and each step was calculated alone on a slab about 11 to 14 Å wide. Learned potentials proposed poses and paths, and rev-vdW-DF2 gave the structures and the adsorbates' harmonic vibrations. r²SCAN+rVV10, optB88-vdW and RPBE are single points on those. optB88-vdW is close kin to rev-vdW-DF2, so their agreement shows little. RPBE has no dispersion, and can leave a molecule unbound on those structures, which acts as a false barrier to its landing, so its kinetics means little for bulky precursors.", "network": "The steps were listed by rule: the loss of each ligand, the scissions of small fragments, chosen transfers of H and of ligands, and the ways to volatile products. A step outside that list may be faster. A metal complex or silane that any of our cycles doses is taken only in the pose in which it lands, even where a step makes it on the face. Some have a form that is lower by 0.2 to about 2 eV, so such a step can be far too slow. A larger ligand breaks down only by the one or two routes that a rough search with the learned potential PET-MAD found easiest, and takes H in one order. That choice matters: for one Ru precursor, adding other cycles' carbon fragments cut the growth 7 to 600 times, and the precursor's own deposition thousands of times.", "rates": "Harmonic transition-state theory, on the adsorbates' own modes less a saddle's lowest, with those under 50 cm⁻¹ raised to that, and ideal gases with their full entropy. There's no tunnelling, and equivalent paths count once. Diffusion and a molecule's landing in its adsorbed state are assumed to have no barrier. An atom joins or leaves a solid, with no barrier, as a bare adatom. On a flat face a lone one usually lies well above the solid, so the last ligand may leave more easily at a real step or island. A metal atom can also do so with one of the face's O, as at a kink, and in a further run with one halogen. Either can give etching, which may or may not be real. Where DFT's layers of a compound film's own elements, or of Al or Zn, gather into islands, atoms also pass straight between those and the solids, which can speed etching as well as growth, though a step's values are a lone adatom's. Other atoms first have to leave theirs.", "simulation": "Our own mean-field rate equations, with 15 sites a nm² and nothing fitted to measurements, ran from the clean face for up to 100 cycles. Residues can go on building up for thousands, so even a growth that isn't marked as still changing may later fall, or stop. By-products never return, one with a metal, Si or B but no C or H leaves no faster than its vapour pressure in that functional allows (where it isn't also a reactant, and the calculated solids and 100 Pa of O2 can make it up; RPBE's is often many powers of ten above the others', and can give false etching), and the face keeps its structure. In a cycle, residues stay on top and block the face, and a solid that their chemical potentials favour is only noted. The precursor was also run by itself, on the steps that all its cycles on this face share, and once more with its metal's carbides, nitrides, oxides and phosphides free to grow and one atomic layer of the film within reach. Any carbon of its own can also become graphite, with no barrier, in a third such run, and in no other. In those three its own O, and its N except on a nitride, are crowded as its other fragments are. No other solid has a surface of its own, so the model can miss the growth of an oxide that ends a real window. The cycles ended sooner only where they repeated exactly, or were very slow to integrate. Any others are marked as still changing if their deposit varied by over 5% plus 0.005 atoms a nm² in the last 30, unless they swing. A swing's mean can depend on the time steps. Bare foreign adatoms that are under 1e-20 a site name no solid, unless the face also holds islands of them, or bare carbon chains.", "crowding": "A fragment's binding weakens as in DFT's layers of it, or of one with the same two or more atoms other than H, and steeply beyond the densest, which a small cell can make too sharp for a large ligand. Any other, and NH3, is raised by the layer's spreading pressure times its van der Waals footprint, and if it's volatile by at most its binding. Any attraction in DFT's layers is left out, unless single atoms gather into islands. A gas with a calculated vapour pressure counts as volatile above 1e-4 Pa, a sharp switch that can itself start or stop the growth. Only this cycle's own layers lend their curves, so another cycle on this face may crowd the same fragment differently. A molecule that may lie on top of the layer takes almost no room, so one that evaporates slowly can pile up past a layer. A metal complex's saddle is raised as its reactants are, and any other by the mean of its two sides. There are no hydrogen bonds between unlike species, so NH3 and H2O are hindered too much. In 5678 of our rev-vdW-DF2 calculations of a fragment or a saddle in a layer of another, made after this rule was chosen, the mean rise was 0.52 eV, and 0.80 eV by this rule, whose mean error was 0.50 eV (77% of the rises' mean size). 40% of those layers were of O, CO, Cl or F, and 75% on pure metals. A full layer can jam, since a step's products need their whole size in it, which can give a false lack of growth. Growth can be very sensitive to those sizes: making one residue 7% smaller cut one cycle's a hundredfold, and giving fragments that differ only in H their own sizes, in place of one, moved some onsets by over 200 K, in several functionals alike. The model also assumes that H crowds only H, that bare metal atoms crowd only each other, that a co-reactant's own O, N, halogen, Si, B, Al or Zn species crowd only each other (but for O beside a halide or oxide precursor), and that all the rest crowd each other. In DFT's layers those groups do crowd each other. The assumption stands in for a real layer's defects and for reactions on top of it, so the groups' amounts can add up to more than a real face holds. One further run has a single group. Where a layer was calculated in two cells, and its lone fragment binds more strongly in the wider one than in the narrower, that gain is left out, as is any smaller repulsion."}, "checks_against_measurements": ["This model missed our pass mark against published processes (70% of each outcome right, and temperatures within 50 K, better than guessing their median and 75% in order). So did an earlier version, whose cases guided its changes. It ran at its own doses, on flat faces, and is fitted to no case, but wasn't built blind to any. Growth counted, self-limited or not, at any temperature that the paper tried, unless one foreign solid stayed favoured. The figures are rev-vdW-DF2's. Its new cases are too few for a pass. Of 6 processes that grew the metal, it grew it in 3, but all of those are just old cases with one more dose. In 6 that grew an oxide or a nitride, it grew no metal, but nothing else either. For 7 precursors, its temperatures of decomposition were a mean 219 K from the published ones (42% of the absolute temperature; +162 K with its sign), or 120 K (23%; +40 K) if their carbon can become graphite, against 85 K for guessing their median. Many of the published ones are only upper bounds, and one is disputed. On the old cases, which are no test of the changes, it grew the metal in 19 of the 24 that did (RPBE in 4, and rev-vdW-DF2 in 2 if every adsorbate crowds every other), and wrongly in 3 of the 11 that didn't. It was off by 78 K (16%; +58 K) in 18 lowest reported temperatures of growth, against 47 K for guessing, and by 267 K (50%; +255 K) in 8 of decomposition, or 126 K (24%; +37 K) with graphite, against 86 K. Temperatures outside 50 to 650 °C count as those ends, and without graphite 9 of the 15 precursors didn't decompose below 650 °C. Most of the processes that grew the metal burn the ligands of Ru, Rh or Ir, and none confirms the model's growth from a chloride, or of a silicide or an aluminide.", "Against the tabulated enthalpies of 26 whole reactions of 12 precursors (halides, carbonyls and RuO₄), for each molecule of precursor, the mean absolute error was 1.57 eV (47% of the mean size) in rev-vdW-DF2, 1.59 (47%) in r²SCAN+rVV10, 1.94 (57%) in optB88-vdW and 1.76 (52%) in RPBE. Every one was too far uphill in every method, so the methods' spread doesn't show this error. VASP repeated three of them in all but RPBE, and was a further 0.05 to 0.36 eV uphill (2% to 13% of the error). In rev-vdW-DF2, 93 differences between them of over 0.3 eV (5.1 on average) were 15% off, and 95% had the right sign. So rev-vdW-DF2 missed our pass mark (0.5 eV and 15%). For 3 that burn two precursors' ligands, the mean absolute error was 5.53 eV (8.9% of the mean size) in rev-vdW-DF2, 4.46 (7.1%) in r²SCAN+rVV10, 5.67 (9.1%) in optB88-vdW and 4.88 (7.8%) in RPBE. So rev-vdW-DF2 missed our pass mark (the same).", "Against 15 barriers of small molecules on Ru, Rh, Ir and NiAl, derived from measurements (three are those of functionals that match molecular beams, one of them RPBE), the mean absolute error was 0.41 eV (46% of the mean size) in rev-vdW-DF2, 0.50 (55%) in r²SCAN+rVV10, 0.35 (39%) in optB88-vdW and 0.16 (18%) in RPBE. On average rev-vdW-DF2 put the 7 from the gas 0.56 eV (77%) too low, the 5 splittings on the surface 0.29 eV (31%) too low and the 3 recombinations 0.28 eV (22%) too high. In rev-vdW-DF2, 29 differences between them of over 0.2 eV (0.87 on average) were 58% off, and 86% had the right sign. So rev-vdW-DF2 missed our pass mark (0.2 eV and 25%, with differences under 50% off and 85% right in sign). RPBE met it. Trends between faces are barely tested. No measured case had a halogen, a precursor or a large ligand, or was on Mo or a silicide.", "Against 9 binding energies of H, O and small molecules on Ru, Rh and Ir, derived from measurements, the mean absolute error was 0.33 eV (29% of the mean size) in rev-vdW-DF2, 0.49 (43%) in r²SCAN+rVV10, 0.33 (29%) in optB88-vdW and 0.29 (25%) in RPBE. In rev-vdW-DF2, all of them were too strong. RPBE's error is mostly that of NH₃ and two alkanes, which it binds too weakly or not at all. In rev-vdW-DF2, 7 differences between them of over 0.2 eV (0.61 on average) were 25% off, and 100% had the right sign. So rev-vdW-DF2 missed our pass mark (0.2 eV and 25%, with differences under 50% off and 85% right in sign). Trends between faces are barely tested. No measured case had a halogen, a precursor or a large ligand, or was on Mo or a compound."], "this_network": {"fragments": 95, "steps": {"with a saddle": 123}, "layers": 12}, "how_steps_are_given": "All are for the bare face, and count from reactants that lie apart, so crowding changes them. A rate is the constant times each reactant's coverage, and a landing's is for one site at its dose's pressure. The bonds and the prefactor are rev-vdW-DF2's, and the prefactor goes with the electronic barrier at 300 °C. The lists of fastest steps rank only scissions, chosen transfers and desorption, and not additions or most other reverse steps, which may be faster.", "cycle": {"simulation": "rev-vdW-DF2's at 100 °C", "outcome": "self-limited growth, with solid C favoured", "its last cycle's balance for each Ru atom, to two figures, without traces but with side reactions, which an endless supply of gas can make huge": "Ru(cymene)(chd)(g) + 0.63 CH3OH(g) → Ru(s) + 0.99 cyclo[C(C(CH2)(CH3))CHCHC(CH3)CHCH](g) + C6H6(g) + 0.65 CO(g) + 3.3 H2(g)", "doubt": "For its gases to leave at 100 °C, the model's crowding has to weaken their binding: C6H6's by at least 1.2 eV and cyclo[C(C(CH2)(CH3))CHCHC(CH3)CHCH]'s by at least 2.5 eV. On a real face they may stay, or react in another way.", "route": "One closed route along that cycle's net flows, for one unit of Ru. Others run beside it, so its net reaction needn't be the balance. On balance this route takes up no CH3OH.", "net": {"reaction": "Ru(cymene)(chd)(g) → Ru(s) + cyclo[C(C(CH2)(CH3))CHCHC(CH3)CHCH](g) + C6H6(g) + 2 H2(g)", "electronic energy, and free energy at 200, 300 and 400 °C with each gas at 1 bar, in eV": {"rev-vdW-DF2": [0.44, -2.15, -2.6, -3.04], "r²SCAN+rVV10": [0.73, -1.86, -2.31, -2.75], "optB88-vdW": [0.3, -2.3, -2.74, -3.19], "RPBE": [-0.09, -2.68, -3.13, -3.58]}, "agreement": "The functionals agree on the sign at 300 °C, where they differ by up to 0.82 eV, or 30% of its mean size.", "by_other_methods": {"about": "Enthalpy at 298 K, partly from measurement. The gases and the solid's free atoms are in each method, in Gaussians, with rev-vdW-DF2's vibrations. It has no spin–orbit coupling, whose lowering of a heavy atom would put deposition further downhill. No rate or simulation uses it. Against the tabulated enthalpies of 12 reductions of gaseous halides and oxides by H₂, the mean absolute error was 0.46 eV (20% of the mean size) in ωB97M-V, 0.55 (23%) in ωB97M(2) and 0.35 (15%) in CCSD(T). So ωB97M-V missed our pass mark (0.5 eV and 15%). On the 26 reactions by which the slabs' methods were checked, the mean absolute error was 0.72 eV (21% of the mean size) in ωB97M-V, 0.85 (25%) in ωB97M(2) and 0.32 (9.4%) in CCSD(T). On the 3 that burn ligands, the mean absolute error was 1.68 eV (2.7% of the mean size) in ωB97M-V, 1.68 (2.7%) in ωB97M(2) and 0.32 (2.1%) in CCSD(T) (on the 1 that gave a value). No scored case had Rh or Ir.", "enthalpy_at_25_°C_eV": {"CCSD(T)": 0.56, "ωB97M-V": -0.01, "ωB97M(2)": 0.96}}}, "doses": [{"dose": "Ru(cymene)(chd)", "sum": "Ru(cymene)(chd)(g) → Ru(s) + cyclo[C(C(CH2)(CH3))CHCHC(CH3)CHCH](g) + C6H6(g) + 2 H2(g)", "steps": [{"step": "Ru(cymene)(chd)(g) → Ru(cymene)(chd)*", "rev-vdW-DF2": [-5.67, 0.0, 3.7, 3.6, 3.6], "r²SCAN+rVV10": [-6.4, 0.0, 3.7, 3.6, 3.6], "optB88-vdW": [-5.51, 0.0, 3.7, 3.6, 3.6], "RPBE": [-2.05, 0.0, 3.7, 3.6, 3.6]}, {"step": "Ru(cymene)(chd)* → Ru(cyclo[CH2CHCHCHCHCH])(cymene)* + H*", "rev-vdW-DF2": [-0.57, 0.08, 13.0, 13.0, 13.0], "r²SCAN+rVV10": [-0.65, 0.05, 13.0, 13.1, 13.1], "optB88-vdW": [-0.54, 0.15, 12.3, 12.4, 12.4], "RPBE": [-0.55, 0.2, 11.8, 11.9, 12.1], "bonds_at_the_saddle": "C–H 1.37 Å", "log10_prefactor": 13.7}, {"step": "Ru(cyclo[CH2CHCHCHCHCH])(cymene)* → Ru(cymene)* + cyclo[CH2CHCHCHCHCH]*", "rev-vdW-DF2": [-0.61, 0.38, 8.8, 9.5, 10.1], "r²SCAN+rVV10": [-0.73, 0.43, 8.2, 9.0, 9.7], "optB88-vdW": [-0.62, 0.3, 9.6, 10.2, 10.6], "RPBE": [-0.77, 0.23, 10.4, 10.8, 11.2], "bonds_at_the_saddle": "Ru–C 3.14 Å", "log10_prefactor": 12.9}, {"step": "Ru(cymene)* → Ru(cyclo[C(CH(CH2)(CH3))CHCHC(CH3)CHCH])* + H*", "rev-vdW-DF2": [-0.36, 0.41, 9.9, 10.4, 10.9], "r²SCAN+rVV10": [-0.4, 0.46, 9.4, 10.0, 10.5], "optB88-vdW": [-0.36, 0.45, 9.5, 10.1, 10.6], "RPBE": [-0.36, 0.31, 11.0, 11.3, 11.6], "bonds_at_the_saddle": "C–H 1.49 Å", "log10_prefactor": 14.0}, {"step": "Ru(cyclo[C(CH(CH2)(CH3))CHCHC(CH3)CHCH])* → Ru* + cyclo[C(CH(CH2)(CH3))CHCHC(CH3)CHCH]*", "rev-vdW-DF2": [0.18, 4.2, 5.9, 7.0], "r²SCAN+rVV10": [0.2, 1.01, 3.5, 5.2, 6.5], "optB88-vdW": [0.18, 1.02, 3.3, 5.1, 6.3], "RPBE": [0.03, 2.0, 4.0, 5.4], "bonds_at_the_saddle": "Ru–C 3.01 Å", "log10_prefactor": 14.1}, {"step": "cyclo[C(CH(CH2)(CH3))CHCHC(CH3)CHCH]* → cyclo[C(C(CH2)(CH3))CHCHC(CH3)CHCH]* + H*", "rev-vdW-DF2": [-0.66, 0.33, 10.4, 10.8, 11.1], "r²SCAN+rVV10": [-0.75, 0.36, 10.0, 10.5, 10.8], "optB88-vdW": [-0.61, 0.44, 9.2, 9.8, 10.3], "RPBE": [-0.44, 0.65, 7.0, 8.0, 8.7], "bonds_at_the_saddle": "C–H 1.47 Å", "log10_prefactor": 13.7}, {"step": "cyclo[C(C(CH2)(CH3))CHCHC(CH3)CHCH]* → cyclo[C(C(CH2)(CH3))CHCHC(CH3)CHCH](g)", "rev-vdW-DF2": [4.01, 4.01, -22.7, -15.3, -10.1], "r²SCAN+rVV10": [4.55, 4.55, -28.5, -20.1, -14.2], "optB88-vdW": [3.84, 3.84, -20.9, -13.8, -8.8], "RPBE": [1.7, 1.7, 1.9, 5.0, 7.2], "log10_prefactor": 20.0}, {"step": "cyclo[CH2CHCHCHCHCH]* → C6H6* + H*", "rev-vdW-DF2": [-0.55, 0.32, 10.6, 10.9, 11.2], "r²SCAN+rVV10": [-0.59, 0.34, 10.3, 10.7, 11.0], "optB88-vdW": [-0.48, 0.42, 9.5, 10.0, 10.5], "RPBE": [-0.33, 0.55, 8.1, 8.9, 9.5], "bonds_at_the_saddle": "C–H 1.42 Å", "log10_prefactor": 13.7}, {"step": "C6H6* → C6H6(g)", "rev-vdW-DF2": [2.53, 2.53, -10.4, -5.7, -2.5], "r²SCAN+rVV10": [2.88, 2.88, -14.1, -8.8, -5.1], "optB88-vdW": [2.37, 2.37, -8.6, -4.2, -1.2], "RPBE": [0.93, 0.93, 6.7, 8.4, 9.5], "log10_prefactor": 16.6}, {"step": "2 H* → H2*, with no saddle by assumption", "times": "2", "note": "Many starts of H2* fell apart as they relaxed on the learned potential PET-MAD, so the simulation lets it split and rejoin with no saddle, beside any path that has one. DFT didn't test that.", "reaction_energy_eV": {"rev-vdW-DF2": 0.68, "r²SCAN+rVV10": 0.75, "optB88-vdW": 0.67, "RPBE": 0.64}}, {"step": "H2* → H2(g)", "times": "2", "rev-vdW-DF2": [0.61, 0.61, 7.9, 9.0, 9.7], "r²SCAN+rVV10": [0.76, 0.76, 6.3, 7.6, 8.5], "optB88-vdW": [0.55, 0.55, 8.5, 9.5, 10.1], "RPBE": [0.41, 0.41, 10.0, 10.7, 11.1], "log10_prefactor": 14.3}, {"step": "Ru* → Ru(s)", "reaction_energy_eV": {"rev-vdW-DF2": -0.42, "r²SCAN+rVV10": -0.42, "optB88-vdW": -0.39, "RPBE": -0.36}}]}]}, "competing_reactions": {"fastest_steps_of_each_reactant_and_ligand": {"Ru(cymene)(chd)*": [{"step": "Ru(cymene)(chd)* → Ru(cyclo[CH2CHCHCHCHCH])(cymene)* + H*", "values": "as above"}, {"step": "Ru(cymene)(chd)* → Ru(cymene)* + chd*", "rev-vdW-DF2": [-0.77, 0.48, 8.1, 9.1, 9.8], "r²SCAN+rVV10": [-0.89, 0.54, 7.6, 8.6, 9.4], "optB88-vdW": [-0.81, 0.39, 9.1, 9.9, 10.5], "RPBE": [-1.01, 0.23, 10.9, 11.4, 11.7], "bonds_at_the_saddle": "Ru–C 3.18 Å", "log10_prefactor": 13.4}, {"step": "Ru(cymene)(chd)* → Ru(cyclo[C(CH(CH2)(CH3))CHCHC(CH3)CHCH])(chd)* + H*", "rev-vdW-DF2": [0.08, 0.7, 6.4, 7.4, 8.2], "r²SCAN+rVV10": [-0.01, 0.65, 6.8, 7.8, 8.5], "optB88-vdW": [0.16, 0.8, 5.3, 6.5, 7.4], "RPBE": [0.28, 1.01, 3.0, 4.6, 5.8], "bonds_at_the_saddle": "C–H 1.56 Å", "log10_prefactor": 13.5}, {"step": "Ru(cymene)(chd)* → Ru(cymene)(chd)(g)", "rev-vdW-DF2": [5.67, 5.67, -42.0, -31.3, -23.8], "r²SCAN+rVV10": [6.4, 6.4, -49.8, -37.7, -29.3], "optB88-vdW": [5.51, 5.51, -40.3, -29.9, -22.6], "RPBE": [2.05, 2.05, -3.5, 0.5, 3.3], "log10_prefactor": 18.5}], "CH3OH*": [{"step": "CH3OH* → CH3O* + H*", "rev-vdW-DF2": [-0.82, 0.4, 10.6, 11.0, 11.3], "r²SCAN+rVV10": [-0.89, 0.45, 10.1, 10.6, 10.9], "optB88-vdW": [-0.83, 0.46, 10.0, 10.5, 10.9], "RPBE": [-0.75, 0.58, 8.8, 9.5, 10.0], "bonds_at_the_saddle": "O–H 1.34 Å", "log10_prefactor": 14.6}, {"step": "CH3OH* → CH2OH* + H*", "rev-vdW-DF2": [-0.44, 0.41, 9.1, 9.5, 9.9], "r²SCAN+rVV10": [-0.52, 0.39, 9.3, 9.7, 10.0], "optB88-vdW": [-0.37, 0.52, 7.8, 8.5, 9.0], "RPBE": [-0.26, 0.63, 6.7, 7.5, 8.2], "bonds_at_the_saddle": "C–H 1.45 Å", "log10_prefactor": 13.1}, {"step": "CH3OH* → CH3OH(g)", "rev-vdW-DF2": [1.02, 1.02, 5.9, 7.6, 8.8], "r²SCAN+rVV10": [1.19, 1.19, 4.0, 6.1, 7.5], "optB88-vdW": [1.04, 1.04, 5.7, 7.4, 8.6], "RPBE": [0.41, 0.41, 12.4, 13.0, 13.1], "log10_prefactor": 16.6}], "cymene*": [{"step": "cymene* → cyclo[C(CH(CH2)(CH3))CHCHC(CH3)CHCH]* + H*", "rev-vdW-DF2": [-0.39, 0.42, 9.8, 10.4, 10.8], "r²SCAN+rVV10": [-0.42, 0.48, 9.2, 9.9, 10.4], "optB88-vdW": [-0.37, 0.47, 9.3, 10.0, 10.4], "RPBE": [-0.42, 0.49, 9.1, 9.8, 10.3], "bonds_at_the_saddle": "C–H 1.52 Å", "log10_prefactor": 14.1}, {"step": "cymene* → cymene(g)", "rev-vdW-DF2": [2.9, 2.9, -11.4, -6.0, -2.2], "r²SCAN+rVV10": [3.42, 3.42, -16.9, -10.5, -6.1], "optB88-vdW": [2.76, 2.76, -9.9, -4.7, -1.2], "RPBE": [0.64, 0.64, 12.7, 13.1, 13.1], "log10_prefactor": 19.5}], "chd*": [{"step": "chd* → cyclo[CH2CHCHCHCHCH]* + H*", "rev-vdW-DF2": [-0.41, 0.24, 11.3, 11.6, 11.7], "r²SCAN+rVV10": [-0.49, 0.23, 11.4, 11.6, 11.8], "optB88-vdW": [-0.36, 0.32, 10.4, 10.8, 11.1], "RPBE": [-0.31, 0.35, 10.1, 10.6, 10.9], "bonds_at_the_saddle": "C–H 1.44 Å", "log10_prefactor": 13.6}, {"step": "chd* → chd(g)", "rev-vdW-DF2": [3.05, 3.05, -14.5, -8.9, -5.0], "r²SCAN+rVV10": [3.44, 3.44, -18.6, -12.3, -7.9], "optB88-vdW": [2.97, 2.97, -13.6, -8.1, -4.4], "RPBE": [1.6, 1.6, 0.9, 3.8, 5.8], "log10_prefactor": 17.9}]}, "the_precursor_alone": {"about": "One dose and purge of the precursor on the clean face at 400 °C, in rev-vdW-DF2's simulation.", "gases_given_off_less_taken_up_per_nm2": {"H2(g)": 12, "Ru(cymene)(chd)(g)": -1.9, "C6H6(g)": 0.82, "cyclo[C(C(CH2)(CH3))CHCHC(CH3)CHCH](g)": 0.54}, "left_on_each_nm2": {"CCHCHCC*": 1.8, "CC(C)CHCHCC*": 0.95, "cyclo[C(C(C)(CH2))CCC(CH2)CHCH]*": 0.26, "cyclo[C(C)CCC(CC)CHCH]*": 0.17, "CHCHC*": 0.17}, "doubt": "For its gases to leave at 400 °C, the model's crowding has to weaken their binding: cyclo[C(C(CH2)(CH3))CHCHC(CH3)CHCH]'s by at least 1.2 eV. On a real face they may stay, or react in another way.", "one_of_its_routes": "Ru(cymene)(chd)(g) → Ru(s) + cyclo[C(C(CH2)(CH3))CHCHC(CH3)CHCH](g) + C6H6(g) + 2 H2(g)", "steps": [{"step": "Ru(cymene)(chd)(g) → Ru(cymene)(chd)*", "values": "as above"}, {"step": "Ru(cymene)(chd)* → Ru(cyclo[CH2CHCHCHCHCH])(cymene)* + H*", "values": "as above"}, {"step": "Ru(cyclo[CH2CHCHCHCHCH])(cymene)* → Ru(cymene)* + cyclo[CH2CHCHCHCHCH]*", "values": "as above"}, {"step": "Ru(cymene)* → Ru(cyclo[C(CH(CH2)(CH3))CHCHC(CH3)CHCH])* + H*", "values": "as above"}, {"step": "Ru(cyclo[C(CH(CH2)(CH3))CHCHC(CH3)CHCH])* → Ru* + cyclo[C(CH(CH2)(CH3))CHCHC(CH3)CHCH]*", "values": "as above"}, {"step": "cyclo[C(CH(CH2)(CH3))CHCHC(CH3)CHCH]* → cyclo[C(C(CH2)(CH3))CHCHC(CH3)CHCH]* + H*", "values": "as above"}, {"step": "cyclo[C(C(CH2)(CH3))CHCHC(CH3)CHCH]* → cyclo[C(C(CH2)(CH3))CHCHC(CH3)CHCH](g)", "values": "as above"}, {"step": "cyclo[CH2CHCHCHCHCH]* → C6H6* + H*", "values": "as above"}, {"step": "C6H6* → C6H6(g)", "values": "as above"}, {"step": "2 H* → H2*, with no saddle by assumption", "times": "2", "values": "as above"}, {"step": "H2* → H2(g)", "times": "2", "values": "as above"}, {"step": "Ru* → Ru(s)", "values": "as above"}]}, "by_thermodynamics": {"about": "Each reactant's most favourable overall reaction by itself or with the film, whatever its rate, among the calculated solids and this network's gases, by rev-vdW-DF2's free energy at 300 °C.", "Ru(cymene)(chd)": {"reaction": "Ru(cymene)(chd)(g) → Ru(s) + 21/2 C(s) + 11/2 CH4(g)", "electronic energy, and free energy at 200, 300 and 400 °C with each gas at 1 bar, in eV": {"rev-vdW-DF2": [-5.54, -8.63, -9.2, -9.75], "r²SCAN+rVV10": [-5.69, -8.79, -9.35, -9.9], "optB88-vdW": [-5.72, -8.81, -9.38, -9.93], "RPBE": [-4.89, -7.99, -8.55, -9.1]}, "agreement": "The functionals agree on the sign at 300 °C, where they differ by up to 0.83 eV, or 9% of its mean size."}, "CH3OH": {"reaction": "CH3OH(g) → 1/4 CO2(g) + 3/4 CH4(g) + 1/2 H2O(g)", "electronic energy, and free energy at 200, 300 and 400 °C with each gas at 1 bar, in eV": {"rev-vdW-DF2": [-0.68, -0.99, -1.04, -1.09], "r²SCAN+rVV10": [-0.7, -1.01, -1.06, -1.11], "optB88-vdW": [-0.68, -0.99, -1.04, -1.1], "RPBE": [-0.78, -1.09, -1.15, -1.2]}, "agreement": "The functionals agree on the sign at 300 °C, where they differ by up to 0.11 eV, or 10% of its mean size."}}, "decomposition_in_the_gas": {"method": "Single points in Gaussian bases in our DFT code, on PBE0-D3(BJ) structures, for the single steps that a search with the learned potential OrbMol-v2 found likeliest. Saddles have transition-state theory's rates, and bonds that break without one a ceiling, from rejoining at every collision. The rates are for 10 Pa of the vapour in 100 Pa of N2, and are forward ones alone, so less is lost where the products rejoin. Surfaces, chains and routes of several steps aren't counted, and can be far faster. Against 5 measured rates of silanes' and aluminium alkyls' eliminations at high pressure, the rates were off by a mean factor of 18.1 in ωB97M-V, 19.8 in PBE0-D3(BJ) and 86.0 in r²SCAN-D4. As free-energy barriers, in ωB97M-V, 8 differences between them of over 0.2 eV (0.68 on average) were 29% off, and 100% had the right sign. So ωB97M-V missed our pass mark (tenfold, with differences under 50% off and 85% right in sign). No transition metal's rate was checked, nor the slowing at low pressure. These rates aren't in the simulation.", "Ru(cymene)(chd)": {"fastest_at_400_°C": "Ru(cymene)(chd) → Ru(chd) + cymene", "doubts": ["A cyclic diene can pass its hydrogens to the metal and on to another ligand, or lose them as H2, in several steps, which the total lacks.", "Some of these results are doubtful; see the notes after them."], "log10 of a ceiling on the calculated channels' forward rate per second at 200, 300 and 400 °C": {"ωB97M-V": [-13.9, -7.8, -3.6], "PBE0-D3(BJ)": [-13.5, -7.5, -3.4], "r²SCAN-D4": [-11.9, -6.4, -2.5], "ωB97M(2)": [-17.7, -11.2, -6.6]}, "notes_on_the_results": {"doubts": ["ωB97M-V's energy of Ru(cymene)(chd) → Ru(chd) + cymene is 34 kJ/mol below CCSD(T)'s 356 (both electronic), so the main value is unsure.", "The energy of Ru(cymene)(chd) → Ru(chd) + cymene by ωB97M(2) lies 53 kJ/mol outside the other functionals' 318 to 325 (all electronic). Either side may be wrong."]}}, "CH3OH": {"fastest_at_400_°C": "CH3OH → CH3 + OH", "log10 of a ceiling on the calculated channels' forward rate per second at 200, 300 and 400 °C": {"ωB97M-V": [-27.2, -20.1, -15.0], "PBE0-D3(BJ)": [-26.3, -19.3, -14.4], "r²SCAN-D4": [-24.5, -17.9, -13.2], "ωB97M(2)": [-27.5, -20.3, -15.2], "CCSD(T)": [-26.8, -19.7, -14.8]}}}}, "simulated_growth": {"about": "Simulated every 25 °C. Growth is the metal's atoms a nm² in the last cycle, and counts from 0.15. That deposit may then still be changing, by tenfold or more. What one reactant deposits otherwise is named at about that share, and etching is a net loss of the metal. Such rates assume an endless supply of gas. Self-limited growth needn't be saturated, since the cycle may clear the residues that stop a reactant by itself. A window is where growth is self-limited, the metal's share of the deposit is within 9 at.% of the film's, the precursor doesn't go on depositing with its residues, and no foreign solid is named. One is named only if it's favoured at the end of every dose (in unlimited growth, of the precursor's), among the elements and the incomplete set of compounds, nearly all binary, that were calculated. The face also has to hold over one atom a nm² of each of its foreign elements, even if only in whole ligands, so a solid may be favoured within a window too. Of several, the one that gains most for each of its atoms is named, though another may be more stable. Wherever growth passed those tests as self-limited, up to five cycles were also run with the precursor's dose 100 times as long, and likewise with that of any co-reactant with Al or Zn. The precursor's part of a deposit is its metal, and that co-reactant's is all the rest. Unless that part was then under 4.5 atoms a nm², or under 7.5 times the usual growth, whole runs followed with the dose 10 and 100 times as long, and one that swings gives its mean. A rise from one length to the next is steep if each usual dose's length adds over 0.15 atoms a nm², and over a quarter of the usual growth. Growth doesn't count as self-limited where that part passes 45 atoms a nm² (80 for the precursor on a metal, with a co-reactant of Si or B, or with one of Al or Zn where the precursor alone deposits under 0.15) with or after a steep rise, even if it then levels off. Where the hundredfold dose gave under 45, but over 13.5 and over 22.5 times the usual growth, a dose 1,000 times as long was run too, which counts only if its own rise is steep. All those runs start from the clean face, which a longer dose can poison sooner, so a rise can be missed. The amounts are given up to 400 °C, and not for the further runs. All four functionals put every checked deposition from a halide, a carbonyl or RuO4 too far uphill, by about half of its enthalpy's mean size, so a lack of growth, or etching, may be false even where they agree.", "doubt": "In the model all sites are alike, and each fragment and top has the best place that was found, so on this face every site can act as the step's edge, and the terraces have no paths of their own. As the precursor lands, a ligand already lets go of much of its hold on the metal, so its binding includes that, and its first barriers aren't those of the whole molecule. Whether a search finds such a form is partly chance, and can make similar precursors' binding differ by over 2 eV. The precursor's carbon has no sink in the model's main runs, so any that stays shuts the face, and limits the growth by assumption. A lack of deposition by the precursor alone, or a window's upper end, is therefore no sign that it's stable. In the other limit, if its carbon can also become graphite with no barrier, which may be too easy, the precursor alone first goes on depositing at 225 °C in rev-vdW-DF2. Only bare C atoms and chains become graphite, so any other fragments can jam the face, and delay that by over 100 K. Growth counts as self-limited at 300 °C in optB88-vdW; 500 to 550 °C in RPBE, though it's unlimited at a lower temperature. Only thresholds tell the two apart, so it may still rise in step with the dose.", "rev-vdW-DF2": {"°C": [100, 150, 250, 300, 350, 400], "Ru in a cycle": [0.3, 0, 0, 0, 0, 0, 0], "Ru from the precursor alone, with no sink for its carbon": [0.013, 0, 0, 0, 0, 0, 0], "Ru from the precursor alone, if its residues can form solids, and its carbon graphite, with no barrier": [0.015, 0, 0, 6.3, 9.8, 0.59, 5.2], "atoms a nm² in a cycle with longer doses of Ru(cymene)(chd)": {"100 °C, where a longer dose's amounts are still changing": {"times as long": [1, 10, 100], "Ru": [0.3, 1.2, 0]}}, "still_changing_in_the_last_cycle": "100 °C", "earlier_cycles_that_did_grow_where_the_last_doesn't,_if_ten_or_more": {"125 °C": 43}, "C left in broken ligands by its first dose": [16, 18, 21, 20, 20, 21, 20], "at_75_°C_where_the_cycles_give_no_growth": {"left_on_each_nm2": {"H*": 4.6, "O*": 2.7, "CCO*": 2.0, "cyclo[C(C(C)(CH2))CCC(CH2)CHCH]*": 1.5}, "most_limiting_step": "CO* → CO(g), in the dose and purge of CH3OH. Its barrier on the bare face is 2.17 eV. Made ten times faster both ways, it raises the growth a few cycles later from 2.5e-06 to 0.001, the most of 1 tried that pile up no residue."}}, "r²SCAN+rVV10": {"°C": [100, 150, 250, 300, 350, 400], "Ru in a cycle": [0, 0, 0, 0, 0, 0, 0], "Ru from the precursor alone, with no sink for its carbon": [0.021, 0.026, 0, 0, 0, 0, 0], "Ru from the precursor alone, if its residues can form solids, and its carbon graphite, with no barrier": [0.021, 0, 0, 0.082, 1.8, 3.3, 5.5], "C left in broken ligands by its first dose": [16, 17, 21, 21, 20, 20, 20], "at_400_°C_where_the_cycles_give_no_growth": {"left_on_each_nm2": {"CCHCHCC*": 1.9, "CC(C)CHCHCC*": 0.89, "C2*": 0.63, "cyclo[C(C)CCC(CC)CHCH]*": 0.31}}}, "optB88-vdW": {"°C": [100, 150, 250, 300, 350, 400], "Ru in a cycle": [0.064, 0, 43, 130, 1.8, 0, 0], "Ru from the precursor alone, with no sink for its carbon": [0.022, 0, 34, 8.8, 0, 0, 0], "Ru from the precursor alone, if its residues can form solids, and its carbon graphite, with no barrier": [0.025, 0, 18, 150, 11000], "atoms a nm² in a cycle with longer doses of Ru(cymene)(chd)": {"300 °C": {"times as long": [1, 10, 100], "Ru": [1.8, 0, 0]}}, "still_changing_in_the_last_cycle": "100 and 175 to 300 °C", "earlier_cycles_that_did_grow_where_the_last_doesn't,_if_ten_or_more": {"100 °C": 50, "125 °C": 14, "325 °C": 18}, "C left in broken ligands by its first dose": [16, 16, 16, 17, 19, 20, 20], "at_150_°C_where_the_cycles_give_no_growth": {"left_on_each_nm2": {"O*": 2.2, "CCHCHCC*": 1.2, "CC(C)CHCHCC*": 0.92, "CHCC*": 0.85}}}, "RPBE": {"°C": [100, 150, 250, 300, 350, 400], "Ru in a cycle": [0.41, 3.1, 49, 620, 3700, 350, 11], "Ru from the precursor alone, with no sink for its carbon": [0.094, 1.9, 45, 580, 500, 32, 10], "Ru from the precursor alone, if its residues can form solids, and its carbon graphite, with no barrier": [0.088, 6.3, 180, 3800, 31000, 93000, 74000], "atoms a nm² in a cycle with longer doses of Ru(cymene)(chd)": {"100 °C, where a longer dose's amounts are still changing": {"times as long": [1, 10, 100], "Ru": [0.41, 0.91, 3.5]}, "125 °C, where a longer dose's amounts are still changing": {"times as long": [1, 10, 100, 1000], "Ru": [1.1, 5.3, 27, 140]}}, "still_changing_in_the_last_cycle": "100, 150, 300 to 350 and 425 to 650 °C", "C left in broken ligands by its first dose": [14, 8.3, 7.2, 6.5, 6.2, 8.5, 12], "at_50_°C_where_the_cycles_give_no_growth": {"left_on_each_nm2": {"Ru(cyclo[C(CH(CH2)(CH3))CHCHC(CH3)CHCH])*": 1.6, "H*": 1.1}, "most_limiting_step": "Ru(cyclo[C(CH(CH2)(CH3))CHCHC(CH3)CHCH])* → Ru* + cyclo[C(CH(CH2)(CH3))CHCHC(CH3)CHCH]*, in the dose and purge of CH3OH. Made ten times faster both ways, it raises the growth a few cycles later from 0.018 to 0.17, the most of 12 tried that pile up no residue. It makes a bare adatom, which real growth may not need."}}, "rev-vdW-DF2, if every adsorbate crowds every other": {"50 to 100 °C": "no growth of Ru, with solid C favoured", "125 °C": "growth, with solid C favoured; the deposit rises steeply with a longer dose of Ru(cymene)(chd), to several layers", "150 to 175 °C": "unlimited growth, with solid C favoured", "200 to 275 °C": "self-limited growth, with solid C favoured", "300 to 650 °C": "no growth of Ru, with solid C favoured"}}, "one_simulated_cycle": {"about": "Cycle 100 of rev-vdW-DF2's simulation at 100 °C, on each nm². Only the largest amounts are given.", "doses": [{"dose": "Ru(cymene)(chd)", "gases_given_off_less_taken_up": {"H2(g)": 0.38, "Ru(cymene)(chd)(g)": -0.3, "C6H6(g)": 0.3, "cyclo[C(C(CH2)(CH3))CHCHC(CH3)CHCH](g)": 0.3, "CO(g)": 0.037}, "left_after_its_purge": {"H*": 4.8, "O*": 3.0, "CCO*": 1.2, "cyclo[C(C(C)(CH2))CCC(CH2)CHCH]*": 1.1, "CCHCHCC*": 0.79, "CHCHC*": 0.25}}, {"dose": "CH3OH", "gases_given_off_less_taken_up": {"H2(g)": 0.6, "CH3OH(g)": -0.19, "CO(g)": 0.16}, "left_after_its_purge": {"H*": 4.4, "O*": 3.0, "CCO*": 1.2, "cyclo[C(C(C)(CH2))CCC(CH2)CHCH]*": 1.1, "CCHCHCC*": 0.79, "CHCHC*": 0.24}}], "atoms_still_piling_up_in_each_cycle": {"C": 0.011, "H": 0.0067}}, "simulated_window_up_to_400_°C": {"rev-vdW-DF2": "none", "r²SCAN+rVV10": "none", "optB88-vdW": "none", "RPBE": "none", "agreement": "No functional has one.", "rev-vdW-DF2, if every adsorbate crowds every other": "none", "self-limited growth, without the window's other conditions": {"rev-vdW-DF2": "100 °C", "r²SCAN+rVV10": "none", "optB88-vdW": "300 °C", "RPBE": "75 to 125 °C"}}}